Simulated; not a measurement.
{"formula": "BP", "space_group": "F-43m", "property": "core-level binding energy in X-ray photoemission", "of": {"line": "P 2p3/2"}, "method": {"name": "HSE06 without the valence electrons' spin–orbit coupling, with a core electron taken out of one atom in a supercell of 54 atoms, and the valence electrons relaxed (ΔSCF)", "program": "dft", "known_error": "In our tests without moments, this calculation in HSE06 missed 25 measured lines of B to Ti by 0.45 eV on average, mostly on the low side."}, "notes": ["The hole leaves the supercell charged. The DFT code adds 0.28 eV for its periodic images, with the electrons' permittivity of 8.7 that it gives in r²SCAN.", "Counted from the valence band's top, an energy tells as much of that top as of the atom's charge, and a spectrum that is counted from the Fermi level would lie higher.", "The energies are the calculation's own, with no measured line to set their scale. In the supercell, the DFT code's search for a lower state of the electrons was off. Satellites, vibrations and surfaces are left out.", "The remaining notes are on the crystal's structure and ground state.", "The gap in r²SCAN is typically 20 to 30% too narrow, by our tests."], "values": {"binding_energy_from_the_valence_band_top_eV": 129.15, "counted_from": "the valence band's top"}, "structure": {"cell": {"a": 4.537}, "sites": [["B", "4a", 0, 0, 0], ["P", "4c", 0.25, 0.25, 0.25]], "relaxed_in": "r²SCAN", "starting_structure": "a measured one from the Crystallography Open Database"}, "ground_state": {"method": "r²SCAN", "program": "dft", "energy_above_hull_meV_per_atom": 0, "magnetic_order": "none"}, "notes_on_the_results": {"notes": ["The same calculation in plain r²SCAN gives 131.31 eV. Part of that difference is the core's own, and alike in all of the element's crystals."]}, "run_times": {"this_property": ["HSE06 single point (2 atoms, 432 k-points): 5 s on 16 vCPUs (AMD EPYC).", "r²SCAN DFPT permittivity and Born charges with their ground state (2 atoms, 9×9×9 k-mesh, 9×9×9 k-mesh for the density and further k-points of its own for the field's response): 5 s on 4 vCPUs (AMD EPYC).", "pydefect, image-charge correction: 2 s on 4 vCPUs (AMD EPYC).", "HSE06 ΔSCF core-level binding energy from a ground state and a spin-polarised core-hole run (54 atoms, 16 k-points): 3.2 min on 16 vCPUs (AMD EPYC).", "r²SCAN single point (2 atoms, 432 k-points): 3 s on 4 vCPUs (AMD EPYC).", "r²SCAN ΔSCF core-level binding energy from a ground state and a spin-polarised core-hole run (54 atoms, 16 k-points): 23 s on 16 vCPUs (AMD EPYC).", "Together these used 60 vCPU-minutes."]}}